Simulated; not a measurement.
{"step": "Ti(NH2)Br2* → Ti(HBr)(NH)Br*", "face": "TiN(100)", "about": "Part of a network of reactions for the thermal atomic layer deposition of TiN on itself. The slab was cut from the crystal at rev-vdW-DF2's lattice (a = 4.230 Å), and is 6.4 Å thick, with its lowest 50% of atoms held and N and Ti outermost. In rev-vdW-DF2 it had the lowest surface energy of 6 endings with the film's own formula, of 6 low-index faces that aren't polar, each in its smallest cell. In rev-vdW-DF2's tests of this slab with Cl, CO and an adatom, a finer k-mesh than the energies' moved an energy of adsorption by up to 0.03 eV (1.4%), a wider cell (where the site was the same) by 0.010 eV (0.5%), and more held layers by 0.12 eV (6.2%), where the percentages are of those energies' mean size. Its low work function can bring the program's warning of density in the vacuum, but 7.5 Å more vacuum moved the energies of NH₃, NH₂ and Br by under 0.001 eV (0.1% of their binding). Vibrations are taken on a rigid slab, so by the reduced mass the stretch of a bond to one of its N, other than H's, can be a quarter or more too low.", "method": "Plane-wave PAW DFT in our DFT code. rev-vdW-DF2 made the structures and vibrations, from starts that learned potentials proposed, and r²SCAN+rVV10, optB88-vdW and RPBE are single points on those structures. optB88-vdW is close kin to rev-vdW-DF2, so their agreement shows little, and RPBE has no dispersion, so it binds large fragments too weakly. A star marks what is adsorbed. Each fragment is alone in its cell on a clean face, where a film that grows is crowded and rough. Energies are electronic, with no zero-point energy unless they say so. The slab is Ti48N48, with its lowest 48 atoms held, in a cell of 1.07 nm² by 25 Å, with a dipole correction. Its k-mesh is 2×2 shifted for structures and 3×3 for energies, which are extrapolated from a Gaussian smearing of 0.2 eV. Each energy had a search for lower electronic states. rev-vdW-DF2's also tested for a magnet, and the other methods have spin only where it found one. Wavenumbers are with the slab held still, so by the reduced mass the stretch of a bond to one of its atoms is too low, by up to about half where that atom is much the lighter. Reactants and products are each at their lowest found, and apart, from runs that aren't among those timed here. Atoms count as bonded within 1.22 times the sum of their covalent radii plus 0.1 Å, and hollows of different stacking aren't told apart.", "search": "The learned potential PET-MAD began 18 scans and 40 guesses with the bonds half made, and refined the lowest, which it also tried at 24 other places. Another learned potential climbed from 32 copies of the lowest tops. DFT tried 2 of the lowest paths, and a lower one may exist. Moves between sites and conformers are taken to be faster than the step. One calculator jumped between all these structures, which is the likely cause of any warning on its trajectory's energy.", "known_errors": ["Against 15 barriers of small molecules on Ru, Rh, Ir and NiAl, derived from measurements (three are those of functionals that match molecular beams, one of them RPBE), the mean absolute error was 0.41 eV (46% of the mean size) in rev-vdW-DF2, 0.50 (55%) in r²SCAN+rVV10, 0.35 (39%) in optB88-vdW and 0.16 (18%) in RPBE. On average rev-vdW-DF2 put the 7 from the gas 0.56 eV (77%) too low, the 5 splittings on the surface 0.29 eV (31%) too low and the 3 recombinations 0.28 eV (22%) too high. In rev-vdW-DF2, 29 differences between them of over 0.2 eV (0.87 on average) were 58% off, and 86% had the right sign. So rev-vdW-DF2 missed our pass mark (0.2 eV and 25%, with differences under 50% off and 85% right in sign). RPBE met it. Trends between faces are barely tested. No measured case had a halogen, a precursor or a large ligand, or was on Mo or a silicide.", "In all 26 whole reactions that were checked against tabulated enthalpies (of metal halides, carbonyls and RuO₄), all four methods put the way from the gaseous precursor to the film too far uphill, by a mean 1.6 to 1.9 eV a molecule (47% to 57% of the mean size). Their spread doesn't show this error, and how it's shared among the steps is unknown.", "A random 162 steps were searched again on PET-MAD alone, about three times as hard and from another seed. In rev-vdW-DF2 its top was over 0.1 eV lower (about 14% of a typical barrier) in 24, and that much higher in 11. Only 10 of the lower ones were converged saddles that lead to the products, and those were at most 0.5 eV lower.", "As a test of the program alone, VASP made r²SCAN+rVV10 single points on the same structures for 1099 steps of smaller fragments without spin. Its barriers differed from our DFT code's by a mean 0.004 eV (0.6% of their mean size), and by at most 0.03."], "outcome": "On the lowest proposed path DFT couldn't converge this step's saddle, so the barrier is only an estimate, which may be too high or too low. The top is no stationary point: DFT relaxed it with its reacting coordinates held where PET-MAD's path was highest, and with springs on any other bond within the adsorbate that was about to part. ", "reaction_energy_eV": {"rev-vdW-DF2": 2.41, "r²SCAN+rVV10": 2.53, "optB88-vdW": 2.39, "RPBE": 2.25, "range": "0.28 eV, 12% of their mean size (0.14 eV without RPBE)", "signs": "agree"}, "in_rev-vdW-DF2": {"apart": {"Ti(NH2)Br2*": "Ti to 1 N and 4 Ti; Br to 1 Ti (×2); N to 1 Ti", "Ti(HBr)(NH)Br*": "Ti to 1 N and 4 Ti; Br to 1 Ti; N to 1 Ti"}, "at_the_top": {"bonds_to_the_slab_Å": {"Ti1–N(s)": [1.96], "Ti1–Ti(s)": [2.8, 3.0, 3.1, 3.25], "Br2–Ti(s)": [2.87], "N4–Ti(s)": [2.12]}, "own_bonds_Å": {"Ti1–Br2": 2.5, "Ti1–Br3": 2.76, "Ti1–N4": 1.79, "N4–H5": 1.02, "Br3–H6": 1.44}, "bader_charge_e": -0.12, "bader_charges_e": {"Ti1": 1.49, "Br2": -0.67, "Br3": -0.15, "N4": -1.29, "H5": 0.36, "H6": 0.15}, "work_function_eV": {"clean": 3.17, "with_it": 3.08}, "d_band_centre_of_the_bonded_atoms_when_clean_eV": 0.79, "moment_of_the_cell_μB": 0.63, "largest_move_of_a_slab_atom_Å": 0.19, "wavenumbers_cm-1": "336i 210i 23 27 46 74 87 97 143 166 238 294 334 373 504 768 2430 3439", "structure_Å": "Ti1 0.00 0.00 2.02; Br2 -1.08 2.13 2.78; Br3 -0.28 -1.15 4.51; N4 1.77 0.20 2.13; H5 2.59 0.50 2.66; H6 0.47 0.07 4.70; Ti(s) -2.36 -0.54 -0.14; Ti(s) -0.66 2.06 -0.05; Ti(s) 1.94 0.32 0.02; Ti(s) 0.20 -2.26 -0.10; N(s) -0.21 -0.09 0.08"}}, "run_times": ["a search for a fragment's poses with the learned potential PET-MAD (102 atoms): 346 s on 16 vCPUs (AMD EPYC).", "a search for a step's saddles with the learned potential PET-MAD (102 atoms): 2,377 s on 16 vCPUs (AMD EPYC).", "rev-vdW-DF2 search for a saddle and its ends in our DFT code, with the learned potential PET-MAD choosing the steps, 2 runs (102 atoms): 501 to 10,977 s each on 16 vCPUs (AMD EPYC, Intel Xeon).", "rev-vdW-DF2 relaxation of a slab in our DFT code (96 atoms): 72 s on 16 vCPUs (Intel Xeon).", "rev-vdW-DF2 single point on a slab in our DFT code, with a search for lower electronic states, 2 runs (96 atoms): 53 to 339 s each on 16 vCPUs (AMD EPYC, Intel Xeon).", "r²SCAN+rVV10 single point on a slab in our DFT code, with a search for lower electronic states (96 atoms): 141 s on 16 vCPUs (AMD EPYC).", "optB88-vdW single point on a slab in our DFT code, with a search for lower electronic states (96 atoms): 53 s on 16 vCPUs (AMD EPYC).", "RPBE single point on a slab in our DFT code, with a search for lower electronic states (96 atoms): 125 s on 16 vCPUs (Intel Xeon).", "searches for saddles and their ends with a learned potential, and not DFT (102 atoms): 30 s on one shared H100.", "rev-vdW-DF2 single point on a slab in our DFT code, with a search for lower electronic states (102 atoms): 318 s on 32 vCPUs (AMD EPYC).", "r²SCAN+rVV10 single point on a slab in our DFT code, with a search for lower electronic states (102 atoms): 421 s on 32 vCPUs (Intel Xeon).", "optB88-vdW single point on a slab in our DFT code, with a search for lower electronic states (102 atoms): 479 s on 32 vCPUs (Intel Xeon).", "RPBE single point on a slab in our DFT code, with a search for lower electronic states (102 atoms): 194 s on 32 vCPUs (AMD EPYC).", "rev-vdW-DF2 force constants of an adsorbate by finite differences in our DFT code (102 atoms): 972 s on 16 vCPUs (AMD EPYC)."]}